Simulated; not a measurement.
{"formula": "C", "space_group": "R-3m", "property": "orbital make-up of the electronic states", "method": {"name": "r²SCAN+rVV10, with Löwdin's projections of the states", "program": "our DFT code", "known_error": "In our tests on 61 crystals, our DFT code and VASP agreed within 0.05 eV on a centre and 1 point on a share nine times in ten, but another choice of orbitals often changes a share by 10 to 60% of itself, and typically moves a centre by 0.1 eV, or by 0.3 for an early metal's d and 0.7 for a metal's p."}, "notes": ["Our DFT code projects the states on free atoms' orbitals, made orthogonal by Löwdin's method, and our own script averages over energy, so counts and shares are approximate.", "A shell's centre is the mean energy of the middle 80% of its filled states, over all its element's atoms, and its marks are the means around their 10% and 90% points. Its count includes its share of the bonds, so a formally empty shell has one too.", "Energies are from the Fermi level, and states are counted down to −17 eV. A shell may have gaps between its marks, so its centre is a mean and needn't be a level. Weight in a distant band can pull a mark far out, and the centre too.", "Densities of states are of both spins, and are converged to about 5%, except beside narrow peaks and in dips. Those at the Fermi level are averaged over about 0.1 eV, so beside a steep edge they take in its tail.", "The rest of the states lies in shells that aren't named, such as most elements' outer s, or in no orbital, as between the atoms."], "caution": "The crystal's structure or ground state is in some doubt; see the notes after the results.", "values": {"filled_shells": {"C 2p": {"electrons_per_atom": 2.9, "centre_eV": -7.15, "lower_mark_eV": -13.3, "upper_mark_eV": -2.9}}, "states_at_the_fermi_level_per_eV_per_atom": 0.002, "mean_states_per_eV_per_atom_in_ranges_from_the_fermi_level": {"−1.5 to 0 eV": 0.038, "−0.3 to 0 eV": 0.003, "0 to 0.3 eV": 0.003, "0 to 1.5 eV": 0.055}, "shares_at_the_fermi_level_percent": {"C 2p": 99, "the rest": 1}, "states_at_the_fermi_level_per_eV_per_atom_of_its_element": {"C 2p": 0.002}}, "structure": {"cell": {"a": 2.455, "c": 10.049}, "sites": [["C", "6c", 0, 0, 0.1667]], "relaxed_in": "r²SCAN+rVV10", "starting_structure": "a measured one from the Crystallography Open Database"}, "ground_state": {"method": "r²SCAN+rVV10", "program": "our DFT code", "energy_above_hull_meV_per_atom": 0, "magnetic_order": "none"}, "notes_on_the_results": {"notes": ["Within 1.5 eV of the Fermi level the density of states, per eV and atom and averaged over about 0.1 eV, is highest (0.18) at the upper end of that range. Unaveraged, it is under 0.002, as in a gap or a very light band, from about −0.18 to +0.18 eV.", "The remaining notes are on the crystal's structure and ground state.", "The ground state's bands, in r²SCAN+rVV10, touch or overlap only slightly, and that functional can close a real gap."]}, "run_times": {"this_property": ["Our DFT code, r²SCAN+rVV10 single point with density of states (2 atoms, 14×14×14 k-mesh, 31×31×31 k-mesh for the density of states): 10 s on 4 vCPUs (AMD EPYC)."]}}